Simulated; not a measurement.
{"formula": "C34H28CaN2O8P2", "space_group": "C2", "property": "Bader charges", "method": {"name": "r²SCAN+rVV10, with Bader's analysis of the density", "program": "our DFT code", "known_error": "In our tests on over 100 crystals, our DFT code's and VASP's mean charges of an element differed by 0.01 e in the median, and by about 0.3 e at most, in perchlorates, where our DFT code's match a calculation with all the electrons."}, "notes": ["Sites are numbered by element in the order of the structure's list, and are given only where an element's atoms differ by 0.05 e or more.", "A Bader charge is not an oxidation state: in a salt it's usually smaller, and in an alloy it also counts how the atoms share the space.", "Our own script averages the atoms' charges, and gives any maximum of the density on a bond between two like atoms of a non-metal or metalloid to those atoms.", "The remaining notes are on the crystal's structure and ground state.", "The gap in r²SCAN+rVV10 is typically 20 to 30% too narrow, by our tests."], "values": {"mean_charges_e": {"Ca": 1.66, "C": 0.1, "P": 3.86, "O": -1.48, "N": -1.34, "H": 0.07}, "charges_of_unlike_sites_e": {"C1": -0.02, "C2": 0.55, "C3": -0.03, "C4": -0.04, "C5": 0.55, "C6": -0.01, "C7": -0.02, "C8": 0.46, "C9": -0.04, "C10": 0.45, "C11": -0.04, "C12": -0.01, "C13": -0.05, "C14": -0.04, "C15": -0.02, "C16": -0.01, "C17": -0.04, "O1": -1.56, "O2": -1.56, "O3": -1.41, "O4": -1.4, "H1": 0.05, "H2": 0.12, "H3": 0.06, "H4": 0.1, "H5": 0.09, "H6": 0.04, "H7": 0.04, "H8": 0.03, "H9": 0.08, "H10": 0.04, "H11": 0.08, "H12": 0.06, "H13": 0.06, "H14": 0.06}, "mean_basin_volumes_Å3": {"Ca": 11.9, "C": 11.1, "P": 2.9, "O": 16.4, "N": 15.0, "H": 6.9}}, "structure": {"cell": {"a": 23.78, "b": 5.708, "c": 12.047, "beta": 112.24}, "sites": [["Ca", "2a", 0, -0.0016, 0], ["C", "4c", 0.0003, 0.9482, 0.5612], ["C", "4c", 0.0218, 0.1382, 0.2828], ["C", "4c", 0.0225, 0.1404, 0.398], ["C", "4c", 0.0237, 0.7619, 0.6401], ["C", "4c", 0.0241, 0.7771, 0.7553], ["C", "4c", 0.144, 0.7388, 0.432], ["C", "4c", 0.1472, 0.2588, 0.9186], ["C", "4c", 0.1453, 0.7392, 0.3176], ["C", "4c", 0.1507, 0.2442, 0.8061], ["C", "4c", 0.1705, 0.4561, 0.9887], ["C", "4c", 0.1695, 0.9246, 0.5091], ["C", "4c", 0.1717, 0.9231, 0.279], ["C", "4c", 0.178, 0.4224, 0.7652], ["C", "4c", 0.1966, 0.1092, 0.4725], ["C", "4c", 0.1973, 0.1069, 0.3576], ["C", "4c", 0.1975, 0.636, 0.9491], ["C", "4c", 0.2016, 0.6174, 0.8373], ["P", "4c", 0.1023, 0.5119, 0.1072], ["O", "4c", 0.068, 0.2887, 0.0776], ["O", "4c", 0.0753, 0.728, 0.0386], ["O", "4c", 0.1198, 0.5461, 0.2483], ["O", "4c", 0.1689, 0.4745, 0.1026], ["N", "4c", 0.0015, 0.961, 0.7936], ["H", "4c", 0.0424, 0.2871, 0.457], ["H", "4c", 0.0413, 0.2811, 0.25], ["H", "4c", 0.0433, 0.6101, 0.6143], ["H", "4c", 0.0437, 0.6392, 0.8206], ["H", "4c", 0.127, 0.1195, 0.9523], ["H", "4c", 0.1233, 0.5915, 0.4589], ["H", "4c", 0.1325, 0.0905, 0.7512], ["H", "4c", 0.1685, 0.9235, 0.5984], ["H", "4c", 0.1719, 0.9242, 0.1893], ["H", "4c", 0.1817, 0.4082, 0.6784], ["H", "4c", 0.2155, 0.7865, 1.0064], ["H", "4c", 0.2176, 0.2529, 0.5326], ["H", "4c", 0.2178, 0.2514, 0.3282], ["H", "4c", 0.2239, 0.7557, 0.8074]], "relaxed_in": "r²SCAN+rVV10", "starting_structure": "a measured one from the Crystallography Open Database"}, "ground_state": {"method": "r²SCAN+rVV10", "program": "our DFT code", "energy_above_hull_meV_per_atom": 202, "magnetic_order": "none"}, "notes_on_the_results": {"notes": ["The remaining notes are on the crystal's structure and ground state.", "Its volume ends 5% smaller than in the measured structure from which it began. The calculation leaves out thermal and zero-point expansion."]}, "run_times": {"this_property": ["Our DFT code, r²SCAN+rVV10 single point with Bader charges (75 atoms, 60 k-points): 70 s on 16 vCPUs (AMD EPYC)."]}}